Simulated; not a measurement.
{"formula": "Zr3Fe2Si3", "space_group": "Cmcm", "property": "shifts of the vibrations at Γ with pressure", "method": {"name": "harmonic modes at Γ, from force constants by displacements in r²SCAN, in cells with 2% less and more volume, with the shape and atoms relaxed, in the same magnetic order", "program": "The DFT code, with our own scripts for the modes and their slopes", "known_error": "In our only test on a metal, Sb, the slope was nearly twice the measured one, while in 14 insulators without moments, half of 62 measured slopes, all under 10 cm⁻¹ per GPa, were met within 0.4."}, "notes": ["A Grüneisen parameter is −d ln ν/d ln V, and a slope is that times the frequency over the bulk modulus, both at zero pressure and 0 K.", "In our tests, two codes' Grüneisen parameters differed by up to 0.15 for lines above 170 cm⁻¹, and mostly by up to 0.4 for those from 90 to 150, and none under 90 was compared. For a line near 90 cm⁻¹ that pressure softens fast, they were −5.9 and −4.4.", "In our tests on 20 non-magnetic metals in r²SCAN, 1.5 times the k-points along each axis changed the highest line's Grüneisen parameter by 3% or less in 18, and by 10 and 14% in the other two.", "The magnetic order lowers the symmetry, and so splits some lines. Their means are given.", "The k-points can move a metal's low modes far: in our tests a denser mesh raised one by half in one metal, and made a large imaginary one real in another.", "The remaining notes are on the crystal's structure and ground state.", "r²SCAN puts the magnetic metals Cr, Fe and Co too low in energy beside many of their compounds, so one that has been made can seem unstable, most of all where that element is among its competing phases.", "r²SCAN can give a metal moments that are too large, or that the real one lacks, and can choose the wrong order."], "caution": "Some of these results are doubtful; see the notes after them.", "values": {"highest_mode_slope_cm-1_per_GPa": 4.3, "highest_mode_gruneisen_parameter": 1.54, "least_gruneisen_parameter_of_modes_from_50_cm-1": 0.8, "modes": [{"frequency_cm-1": 84, "symmetry": "B1u", "allowed_in": "infrared", "gruneisen_parameter": 0.8, "slope_cm-1_per_GPa": 0.4, "kinetic_energy_and_motion": "Zr 41%, Fe 38%, Si 21%"}, {"frequency_cm-1": 96, "symmetry": "Au", "allowed_in": "neither Raman nor infrared", "gruneisen_parameter": 1.3, "slope_cm-1_per_GPa": 0.8, "kinetic_energy_and_motion": "Fe 48%, Zr 31%, Si 21%"}, {"frequency_cm-1": 100, "symmetry": "B1g", "allowed_in": "Raman", "gruneisen_parameter": 1.3, "slope_cm-1_per_GPa": 0.9, "kinetic_energy_and_motion": "Zr 85%"}, {"frequency_cm-1": 104, "symmetry": "Ag", "allowed_in": "Raman", "gruneisen_parameter": 1.2, "slope_cm-1_per_GPa": 0.8, "kinetic_energy_and_motion": "Zr 81%"}, {"frequency_cm-1": 135, "symmetry": "B3u", "allowed_in": "infrared", "gruneisen_parameter": 1.3, "slope_cm-1_per_GPa": 1.2, "kinetic_energy_and_motion": "Zr 72%, Fe 20%"}, {"frequency_cm-1": 140, "symmetry": "B3g", "allowed_in": "Raman", "gruneisen_parameter": 1.6, "slope_cm-1_per_GPa": 1.5, "kinetic_energy_and_motion": "Zr 94%"}, {"frequency_cm-1": 141, "symmetry": "B2u", "allowed_in": "infrared", "gruneisen_parameter": 0.8, "slope_cm-1_per_GPa": 0.8, "kinetic_energy_and_motion": "Zr 79%, Si 15%"}, {"frequency_cm-1": 156, "symmetry": "B3g", "allowed_in": "Raman", "gruneisen_parameter": 1.3, "slope_cm-1_per_GPa": 1.4, "kinetic_energy_and_motion": "Zr 70%, Fe 17%"}, {"frequency_cm-1": 158, "symmetry": "B2u", "allowed_in": "infrared", "gruneisen_parameter": 1.4, "slope_cm-1_per_GPa": 1.5, "kinetic_energy_and_motion": "Zr 50%, Fe 36%"}, {"frequency_cm-1": 158, "symmetry": "Ag", "allowed_in": "Raman", "gruneisen_parameter": 1.2, "slope_cm-1_per_GPa": 1.3, "kinetic_energy_and_motion": "Zr 92%"}, {"frequency_cm-1": 159, "symmetry": "B2g", "allowed_in": "Raman", "gruneisen_parameter": 1.6, "slope_cm-1_per_GPa": 1.7, "kinetic_energy_and_motion": "Fe 75%, Si 17%"}, {"frequency_cm-1": 160, "symmetry": "B1g", "allowed_in": "Raman", "gruneisen_parameter": 1.6, "slope_cm-1_per_GPa": 1.7, "kinetic_energy_and_motion": "Fe 62%, Zr 23%"}, {"frequency_cm-1": 172, "symmetry": "B3g", "allowed_in": "Raman", "gruneisen_parameter": 1.36, "slope_cm-1_per_GPa": 1.6, "kinetic_energy_and_motion": "Zr 77%"}, {"frequency_cm-1": 172, "symmetry": "B1u", "allowed_in": "infrared", "gruneisen_parameter": 1.73, "slope_cm-1_per_GPa": 2.0, "kinetic_energy_and_motion": "Zr 62%, Fe 31%"}, {"frequency_cm-1": 179, "symmetry": "B1g", "allowed_in": "Raman", "gruneisen_parameter": 1.57, "slope_cm-1_per_GPa": 1.9, "kinetic_energy_and_motion": "Zr 81%"}, {"frequency_cm-1": 183, "symmetry": "B1u", "allowed_in": "infrared", "gruneisen_parameter": 1.3, "slope_cm-1_per_GPa": 1.6, "kinetic_energy_and_motion": "Zr 83%"}, {"frequency_cm-1": 187, "symmetry": "B3u", "allowed_in": "infrared", "gruneisen_parameter": 1.57, "slope_cm-1_per_GPa": 2.0, "kinetic_energy_and_motion": "Zr 59%, Fe 35%"}, {"frequency_cm-1": 191, "symmetry": "B2u", "allowed_in": "infrared", "gruneisen_parameter": 1.69, "slope_cm-1_per_GPa": 2.2, "kinetic_energy_and_motion": "Zr 71%, Fe 23%"}, {"frequency_cm-1": 193, "symmetry": "B2g", "allowed_in": "Raman", "gruneisen_parameter": 1.64, "slope_cm-1_per_GPa": 2.2, "kinetic_energy_and_motion": "Zr 92%"}, {"frequency_cm-1": 195, "symmetry": "Ag", "allowed_in": "Raman", "gruneisen_parameter": 1.42, "slope_cm-1_per_GPa": 1.9, "kinetic_energy_and_motion": "Zr 71%, Fe 24%"}, {"frequency_cm-1": 199, "symmetry": "Au", "allowed_in": "neither Raman nor infrared", "gruneisen_parameter": 1.68, "slope_cm-1_per_GPa": 2.3, "kinetic_energy_and_motion": "Zr 67%, Fe 30%"}, {"frequency_cm-1": 203, "symmetry": "B3g", "allowed_in": "Raman", "gruneisen_parameter": 1.26, "slope_cm-1_per_GPa": 1.7, "kinetic_energy_and_motion": "Fe 72%, Zr 21%"}, {"frequency_cm-1": 213, "symmetry": "Ag", "allowed_in": "Raman", "gruneisen_parameter": 1.32, "slope_cm-1_per_GPa": 1.9, "kinetic_energy_and_motion": "Fe 74%"}, {"frequency_cm-1": 215, "symmetry": "B1u", "allowed_in": "infrared", "gruneisen_parameter": 1.37, "slope_cm-1_per_GPa": 2.0, "kinetic_energy_and_motion": "Fe 63%, Zr 33%"}, {"frequency_cm-1": 217, "symmetry": "B3g", "allowed_in": "Raman", "gruneisen_parameter": 1.27, "slope_cm-1_per_GPa": 1.9, "kinetic_energy_and_motion": "Fe 77%, Zr 17%"}, {"frequency_cm-1": 222, "symmetry": "B2u", "allowed_in": "infrared", "gruneisen_parameter": 1.34, "slope_cm-1_per_GPa": 2.0, "kinetic_energy_and_motion": "Fe 71%, Zr 21%"}, {"frequency_cm-1": 227, "symmetry": "Ag", "allowed_in": "Raman", "gruneisen_parameter": 1.48, "slope_cm-1_per_GPa": 2.3, "kinetic_energy_and_motion": "Fe 73%, Zr 24%"}, {"frequency_cm-1": 295, "symmetry": "B2u", "allowed_in": "infrared", "gruneisen_parameter": 1.73, "slope_cm-1_per_GPa": 3.5, "kinetic_energy_and_motion": "Si 82%, Zr 16%"}, {"frequency_cm-1": 296, "symmetry": "Ag", "allowed_in": "Raman", "gruneisen_parameter": 1.77, "slope_cm-1_per_GPa": 3.6, "kinetic_energy_and_motion": "Si 82%"}, {"frequency_cm-1": 312, "symmetry": "B1u", "allowed_in": "infrared", "gruneisen_parameter": 1.41, "slope_cm-1_per_GPa": 3.0, "kinetic_energy_and_motion": "Si 78%; stretches Fe–Si"}, {"frequency_cm-1": 313, "symmetry": "B2u", "allowed_in": "infrared", "gruneisen_parameter": 1.35, "slope_cm-1_per_GPa": 2.9, "kinetic_energy_and_motion": "Si 79%, Fe 19%; stretches Fe–Si"}, {"frequency_cm-1": 330, "symmetry": "B3g", "allowed_in": "Raman", "gruneisen_parameter": 1.71, "slope_cm-1_per_GPa": 3.9, "kinetic_energy_and_motion": "Si 89%; stretches Fe–Si"}, {"frequency_cm-1": 349, "symmetry": "Ag", "allowed_in": "Raman", "gruneisen_parameter": 1.54, "slope_cm-1_per_GPa": 3.7, "kinetic_energy_and_motion": "Si 87%; stretches Fe–Si"}, {"frequency_cm-1": 351, "symmetry": "B3u", "allowed_in": "infrared", "gruneisen_parameter": 1.45, "slope_cm-1_per_GPa": 3.5, "kinetic_energy_and_motion": "Si 91%"}, {"frequency_cm-1": 353, "symmetry": "B1g", "allowed_in": "Raman", "gruneisen_parameter": 1.45, "slope_cm-1_per_GPa": 3.5, "kinetic_energy_and_motion": "Si 89%"}, {"frequency_cm-1": 354, "symmetry": "B1u", "allowed_in": "infrared", "gruneisen_parameter": 1.52, "slope_cm-1_per_GPa": 3.7, "kinetic_energy_and_motion": "Si 80%; stretches Fe–Si"}, {"frequency_cm-1": 354, "symmetry": "B2u", "allowed_in": "infrared", "gruneisen_parameter": 1.43, "slope_cm-1_per_GPa": 3.5, "kinetic_energy_and_motion": "Si 78%, Fe 20%; stretches Fe–Si"}, {"frequency_cm-1": 363, "symmetry": "B1u", "allowed_in": "infrared", "gruneisen_parameter": 1.45, "slope_cm-1_per_GPa": 3.6, "kinetic_energy_and_motion": "Si 82%; stretches Fe–Si"}, {"frequency_cm-1": 364, "symmetry": "B3g", "allowed_in": "Raman", "gruneisen_parameter": 1.53, "slope_cm-1_per_GPa": 3.8, "kinetic_energy_and_motion": "Si 82%; stretches Fe–Si"}, {"frequency_cm-1": 371, "symmetry": "Ag", "allowed_in": "Raman", "gruneisen_parameter": 1.71, "slope_cm-1_per_GPa": 4.3, "kinetic_energy_and_motion": "Si 93%"}, {"frequency_cm-1": 380, "symmetry": "B3g", "allowed_in": "Raman", "gruneisen_parameter": 1.62, "slope_cm-1_per_GPa": 4.2, "kinetic_energy_and_motion": "Si 89%; stretches Fe–Si"}, {"frequency_cm-1": 402, "symmetry": "Au", "allowed_in": "neither Raman nor infrared", "gruneisen_parameter": 1.59, "slope_cm-1_per_GPa": 4.4, "kinetic_energy_and_motion": "Si 77%, Fe 21%; stretches Fe–Si"}, {"frequency_cm-1": 404, "symmetry": "B3u", "allowed_in": "infrared", "gruneisen_parameter": 1.58, "slope_cm-1_per_GPa": 4.4, "kinetic_energy_and_motion": "Si 77%, Fe 21%; stretches Fe–Si"}, {"frequency_cm-1": 407, "symmetry": "B1g", "allowed_in": "Raman", "gruneisen_parameter": 1.54, "slope_cm-1_per_GPa": 4.3, "kinetic_energy_and_motion": "Si 82%, Fe 18%; stretches Fe–Si"}, {"frequency_cm-1": 407, "symmetry": "B2g", "allowed_in": "Raman", "gruneisen_parameter": 1.54, "slope_cm-1_per_GPa": 4.3, "kinetic_energy_and_motion": "Si 81%, Fe 19%; stretches Fe–Si"}], "bulk_modulus_GPa": 146, "percent_change_of_axes_for_1_percent_of_volume": {"a": 0.28, "b": 0.39, "c": 0.33}}, "structure": {"cell": {"a": 3.831, "b": 10.148, "c": 13.158}, "sites": [["Zr", "4c", 0, 0.1327, 0.25], ["Zr", "8f", 0, 0.4227, 0.1157], ["Fe", "8f", 0, 0.2766, 0.5836], ["Si", "4c", 0, 0.8335, 0.25], ["Si", "8f", 0, 0.1099, 0.042]], "relaxed_in": "r²SCAN", "starting_structure": "a calculated one from the Materials Project"}, "ground_state": {"method": "r²SCAN", "program": "dft", "energy_above_hull_meV_per_atom": 27, "magnetic_order": "antiferromagnetic", "kind_of_order_is_decided_in_this_method": false}, "notes_on_the_results": {"notes": ["If it's really a metal, free electrons largely hide the infrared lines.", "A separate calculation of its harmonic spectrum, by frozen waves, found no imaginary mode at its own wavevectors.", "The remaining notes are on the crystal's structure and ground state.", "The magnetic order is undecided, since the lowest states are too close to rank with confidence.", "In its magnetic order, a distortion shifts atoms by up to 0.02 Å, which is averaged out in the structure that is given."]}, "run_times": {"this_property": ["r²SCAN relaxation in a fixed cell, 7 runs (32 atoms, 210 k-points, spin-polarised): from 2.4 min (4 steps) to 3.2 min (5 steps) on 16 vCPUs (AMD EPYC), summing to 20 min.", "r²SCAN finite-difference Γ-point phonons with their ground state, 3 runs (32 atoms, 210 k-points, spin-polarised): 4.8 to 9.5 h each on 16 vCPUs, summing to 19 h.", "Together these used 316 vCPU-hours."]}}